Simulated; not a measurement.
{"formula": "MgNiO2", "space_group": "I4_1/amd", "property": "dielectric response", "method": {"name": "r²SCAN+U (U = 2.4 eV on Ni) finite displacements for the vibrations and the Born charges, by forces and Berry phases, and HSE06 perturbation theory for the electronic permittivity, at 0 K, in its magnetic order and averaged over that order's domains", "program": "dft", "known_error": "In our tests of this method on magnetic insulators in which HSE06 gave a value, most of them with a U, the electronic permittivity was typically 5% from the measured one (12 crystals, whose mean errors reached 10%), and the static one typically 7% (15, many measured at room temperature, whose mean errors reached 21%)."}, "notes": ["The indices and the reflectance, at normal incidence, hold well below the gap and above the vibrations, and the polarisability is by Clausius and Mossotti's relation. A single permittivity is a mean over directions, and the single index and the reflectance follow from the mean electronic permittivity. The principal indices are listed lowest first, and the birefringence is their spread.", "Tensors have x along a and y in the plane of a and b, and a Born tensor is that of the atom at its site's listed position, with a row for each direction of the field.", "The listed frequencies are harmonic, at Γ and transverse, with each degenerate set given once. Stability away from Γ wasn't calculated.", "The remaining notes are on the crystal's structure and ground state.", "In our tests on oxides of divalent Mn or Ni, the gap in r²SCAN with a U was mostly too narrow, by up to 1.8 eV.", "r²SCAN+U can choose the wrong magnetic order, or give one to a crystal that really has none."], "caution": "Some of these results are doubtful; see the notes after them.", "values": {"static_permittivity": 10.3, "electronic_permittivity": 3.98, "ionic_permittivity": 6.31, "refractive_index": 1.99, "principal_refractive_indices": [1.941, 2.022, 2.022], "birefringence": 0.081, "reflectance_below_the_gap": 0.11, "electronic_polarisability_Å3_per_formula_unit": 4.37, "static_permittivity_tensor": [[10.4, 0, 0], [0, 10.4, 0], [0, 0, 10.0]], "electronic_permittivity_tensor": [[4.09, 0, 0], [0, 4.09, 0], [0, 0, 3.77]], "born_charges_e": [{"site": "Mg", "mean": 2.08, "tensor": [[2.03, 0, 0], [0, 2.03, 0], [0, 0, 2.16]]}, {"site": "Ni", "mean": 2.01, "tensor": [[2.05, 0, 0], [0, 2.05, 0], [0, 0, 1.93]]}, {"site": "O", "mean": -2.04, "tensor": [[-2.43, 0, 0], [0, -1.66, 0], [0, 0, -2.05]]}], "infrared_active_frequencies_cm-1": [287, 295, 408, 409, 482], "permittivity_that_each_adds": [0.03, 0.04, 4.18, 2.06, 0.0], "other_optical_frequencies_cm-1": [206, 250, 327, 394, 443, 456, 461, 487, 520], "highest_polar_longitudinal_frequency_cm-1": 666}, "structure": {"origin_choice": 2, "cell": {"a": 4.191, "c": 8.371}, "sites": [["Mg", "4a", 0, 0.75, 0.125], ["Ni", "4b", 0, 0.25, 0.375], ["O", "8e", 0, 0.25, 0.1244]], "relaxed_in": "r²SCAN+U (U = 2.4 eV on Ni)", "starting_structure": "a calculated one from the Alexandria database"}, "ground_state": {"method": "r²SCAN+U", "program": "dft", "energy_above_hull_meV_per_atom": 0, "magnetic_order": "antiferromagnetic"}, "notes_on_the_results": {"notes": ["Perturbation theory here doesn't take r²SCAN with spin, so the electronic permittivity is HSE06's, on the same structure. The field's k-mesh was a little too coarse. So HSE06's response is corrected by half of the change that PBEsol+U shows from that mesh to a converged one, since HSE06's electronic permittivity changed by about that share in our tests. Uncorrected, the mean electronic permittivity is 3.94.", "Of the 6.31 that the ions add to the mean permittivity, 4.18 comes from the vibration at 408 cm⁻¹ (kinetic energy 68% O and 25% Mg) and 2.06 from that at 409 cm⁻¹ (64% O and 31% Mg). The polar vibrations' mean frequency, weighted by what each adds and taken over inverse squares, is 408 cm⁻¹.", "The lowest optical vibration's kinetic energy is 85% Ni, and the highest one's 99% O.", "The structure's symmetry forbids piezoelectricity.", "For comparison, the crystal was relaxed again and calculated wholly in PBEsol, with a U of 6.2 eV on Ni. Its volume there is 0.2% larger. That gives a mean electronic permittivity of 4.45 and a static one of 11.1, with the lowest vibration at 199 cm⁻¹. That relaxation, and any run in PBEsol with phonons or Berry phases, count in this record's times, but not in its values."]}, "run_times": {"this_property": ["r²SCAN+U finite-difference Γ-point phonons with their ground state (16 atoms, 60 k-points, spin-polarised): 9.7 min on 16 vCPUs (AMD EPYC).", "r²SCAN+U single point with Berry-phase polarisation (16 atoms, 100 k-points, spin-polarised): 64 s on 4 vCPUs (AMD EPYC).", "r²SCAN+U single point with Berry-phase polarisation, 12 runs (16 atoms, 100 k-points, spin-polarised): 47 to 60 s each on 16 vCPUs (AMD EPYC), summing to 10 min.", "HSE06 single point (16 atoms, 16 k-points, spin-polarised): 17 s on 16 vCPUs (AMD EPYC).", "HSE06 DFPT permittivity and Born charges with their ground state (16 atoms, 16 k-points, spin-polarised): 10 min on 16 vCPUs (AMD EPYC).", "PBEsol+U single point (16 atoms, 60 k-points, spin-polarised): 12 s on 4 vCPUs (AMD EPYC).", "PBEsol+U single point, 2 runs (16 atoms, 280 k-points, spin-polarised): 10 to 14 s each on 16 vCPUs (AMD EPYC).", "PBEsol+U single point with band energies, 6 runs (16 atoms, 280 k-points, spin-polarised): from 9 s (bands at 10 k-points) to 25 s (bands at 122 k-points) on 16 vCPUs (AMD EPYC), summing to 91 s.", "PBEsol+U DFPT permittivity and Born charges with their ground state (16 atoms, 16 k-points, spin-polarised): 85 s on 4 vCPUs (AMD EPYC).", "PBEsol+U DFPT permittivity and Born charges with their ground state (16 atoms, 60 k-points, 960-point k-mesh for the field's response in a reduced basis, spin-polarised): 4.4 min on 32 vCPUs (AMD EPYC).", "PBEsol+U relaxation (16 atoms, 60 k-points, spin-polarised, 4 steps): 10 s on 16 vCPUs (AMD EPYC).", "PBEsol+U DFPT Γ-point phonons, permittivity and Born charges with their ground state (16 atoms, 60 k-points, 960-point k-mesh for the field's response in a reduced basis, spin-polarised): 5.1 min on 32 vCPUs (AMD EPYC).", "Together these used 14 vCPU-hours."]}}